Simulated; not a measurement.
{"subject": "A step of wet etching: the Si–O bond of Si(OSiH₃)₃–OSiH₃, attacked in water by water, with 3 further water molecules", "context": "The cluster is a free molecule that stands for one site of SiO₂, with no lattice to hold it. The etchant is met in rinses and every aqueous bath. Clusters and etchants are crossed systematically, so this needn't be a workable etch, and one step's rate isn't a film's etch rate.", "cluster_smiles": "[SiH3]O[Si:1](O[SiH3])(O[SiH3])[O:2][SiH3]", "etchant_smiles": "[OH2:3]", "numbered_atoms": "1 is the centre, 2 leaves it, and 3 or an atom like it attacks. Protons on N, O, S and halogens are free to move, so the names are of the starting forms.", "total_charge": 0, "method": {"search": "A learned potential (OrbMol-v2), with a correction for the solvent that we fitted to DFT, searched at random for the complexes, intermediates and saddles, with protons passing directly or by way of the other molecules. It kept only paths on which the named etchant breaks the named bond, though a water may bind the centre too, and which leave the cluster's other bonds whole. So an attack by another of the molecules, on another bond or on a capping group may be faster. Most of that search ran on a quicker network that we taught to copy the potential, which then refined the lowest. All structures are closed shells, so no path by way of radicals, or of the solid's own electrons and holes, was searched.", "structures_and_vibrations": "B3LYP-D4 in PySCF, in a C-PCM continuum of water with SMD's radii (but at least 2 Å for metals), then converged the lowest candidates, followed each saddle downhill to both its ends by relaxations in short steps, and gave the vibrations, by differences of its forces. Its basis is def2-SVP on H to F, and def2-TZVP on heavier atoms without the main groups' f functions, with diffuse functions on N, chalcogens and halogens. Every structure, vibration and energy here is from DFT or beyond. ", "energies": "Final energies are single points by PySCF, in the def2-TZVPD basis with density fitting, in SMD's continuum of water at 25 °C, with SMD18's radii for Br and I and at least 2 Å for each metal. Elements past Kr have def2's scalar-relativistic core potentials, and there is no other relativity, no spin–orbit coupling and no counterpoise correction. The second continuum is C-PCM, with 1.2 times the van der Waals radii (1.32 Å for H, and at least 2.4 Å for metals) and no surface tensions. The values in a vacuum are on the same structures. There most ions with two or more negative charges don't bind their last electrons, which only the basis holds in. CCSD(T) is a composite estimate of its basis limit in a vacuum, with ωB97M-V's solvation energy added: Hartree–Fock in quadruple zeta, MP2's correlation extrapolated from triple and quadruple zeta (both by PySCF), and Psi4's DLPNO-CCSD(T) less its local MP2 in triple zeta, with its normal cut-offs, but for a tight one on pairs and looser ones on triples. The bases are jun-cc-pV(n+d)Z for H, B to F and Al to Cl, cc-pwCVnZ for the d block, and aug-cc-pwCVnZ less its highest diffuse shell for the heavier p block, with core potentials from Cu on. The d block's outer cores and the heavier p block's d shells are correlated, and other cores are frozen. On 14 small reactions of ours, the local approximation was 0.014 eV (0.6% of their mean size) from canonical CCSD(T) on average, and at most 0.04 eV (3%), and bound every complex a little too weakly.", "charges_and_bond_orders": "Charges, Wiberg's bond orders (both in intrinsic atomic orbitals) and frontier levels are ωB97M-V's in SMD. Atoms are numbered by their lines in that point's own structure, and angles are in degrees.", "free_energies": "A free energy adds to each method's energy the zero-point and thermal terms of a rigid rotor and harmonic oscillator, with Grimme's free-rotor entropy for soft modes, at 1 mol/L. Each state is the lowest arrangement that was found for it, with no symmetry number or entropy of conformers, so values are for one bond. Changes of conformer and of hydrogen bonds, the moves of protons away from an intermediate's centre or within the reactants' and products' complexes, and a metal's uptake of water are all taken to be fast.", "barriers_and_rates": "The barrier is the largest rise in free energy along the path, from the separate reactants, their complex, or any intermediate that is reached before that rise's top. B3LYP-D4, with estimated thermal terms, judges which minima off the path are so reached. But where such a minimum seemed deep enough to raise the barrier, and its way in lay within about 30 kJ/mol of that top, ωB97M-V at 25 °C settles it for all methods. Every method's barrier is along the path that is lowest by ωB97M-V, which needn't be its own lowest. Rates are Eyring's, with no tunnelling or recrossing. The continuum is that of pure water at 25 °C at every temperature, which is a rough stand-in for a hot or concentrated bath, and its own entropy is counted in the energy. Bringing molecules together costs a gas's entropy here, so a barrier from the separate reactants probably grows too fast with temperature, by roughly 15 kJ/mol in 100 K, and these rates give no reliable activation energy."}, "known_errors": "These calculations missed their check against measurements, in every method. On 31 measured rates of molecules in water, ωB97M-V's barriers are 13 kJ/mol (17%) off on average, which is over a hundredfold in rate. It orders 49 of 53 clearly different pairs of molecules' rates rightly, but its differences are about as far off as the measured ones are large. Against 19 etch rates of Si, Ge and their compounds, each taken as one site's barrier, it's 27 kJ/mol (30%) off, and orders only 16 of 21 clear pairs rightly, so it doesn't predict selectivities. Its 22 activation energies are 30 kJ/mol (51%) too low on average. No molecule tested an oxidation, fluoride's attack on Si, or any bond of Si or Ge but Si–O, and nothing tested HfO₂, ZrO₂, a low-k film or any III–V compound but AlN. For Si–O bonds, ωB97M-V's barriers are 13 kJ/mol (19%) too high on average for four methylsiloxanes with H₃O⁺ and OH⁻, but 30 (30%) too low against six etch rates of silica. In our own tests, three new searches in place of the one, with an earlier and less thorough way of following them up, moved 102 barriers by 4 kJ/mol (6%) on average, 13 of them by over 10, and by at most 26. Converging and vibrating the structures again in a triple-zeta basis on every atom moved 21 smaller cases' barriers by 1.2 kJ/mol (1.4%) on average, and by at most 4. The forces leave out the grid's response. Adding it, on a finer grid, moved 34 structures' free energies by 0.3 kJ/mol on average (0.4% of a typical barrier), and by at most 3.", "separate_reactants": {"about": "The zero of every level is the cluster alone at 1 mol/L, and the etchant together with its waters at 13.8 mol/L, which is pure water's 55.3 shared among such clusters, each in the continuum.", "cluster": {"centre": "Si3", "centre's_charge": 1.95, "centre's_neighbours": [{"atoms": "Si3–O8", "group": "O(Si), which leaves", "length_ang": 1.62, "bond_order": 0.73, "charge": -1.02, "hydrogen_bonds_accepted": 0}, {"atoms": "Si3–O2", "group": "O(Si)", "length_ang": 1.618, "bond_order": 0.73, "charge": -1.01, "hydrogen_bonds_accepted": 0, "angle_from_the_leaving_atom": 110}, {"atoms": "Si3–O4", "group": "O(Si)", "length_ang": 1.62, "bond_order": 0.73, "charge": -1.02, "hydrogen_bonds_accepted": 0, "angle_from_the_leaving_atom": 110}, {"atoms": "Si3–O6", "group": "O(Si)", "length_ang": 1.615, "bond_order": 0.74, "charge": -1.01, "hydrogen_bonds_accepted": 0, "angle_from_the_leaving_atom": 110}], "highest_filled_eV": -11.039, "lowest_empty_eV": 0.713, "imaginary_modes_counted_as_real_per_cm": ["9i"]}, "etchant_with_its_waters": {"molecules": "4 H₂O", "highest_filled_eV": -11.552}}, "mechanism": "associative: the centre takes a new group, and the bond breaks afterwards", "lowest_path_found": [{"point": "the reactants' complex", "molecules": "Si₅H₁₂O₄ + 4 H₂O", "free_energy_at_25_C_kJ_per_mol": {"ωB97M-V": 29.3, "PBE0-D3(BJ)": 28.5, "r²SCAN-D4": 27.5, "LC-ωPBE-D3(BJ)": 30.0, "ωB97M-V in C-PCM": 32.1}, "energy_without_thermal_terms_by_ωB97M-V_kJ_per_mol": -26.3, "centre": "Si3", "centre's_charge": 1.94, "centre's_neighbours": [{"atoms": "Si3–O8", "group": "O(Si), which leaves", "length_ang": 1.61, "bond_order": 0.76, "charge": -1.0, "hydrogen_bonds_accepted": 0}, {"atoms": "Si3–O2", "group": "O(Si)", "length_ang": 1.631, "bond_order": 0.71, "charge": -1.0, "hydrogen_bonds_accepted": 1, "angle_from_the_leaving_atom": 110}, {"atoms": "Si3–O4", "group": "O(Si)", "length_ang": 1.616, "bond_order": 0.74, "charge": -1.01, "hydrogen_bonds_accepted": 0, "angle_from_the_leaving_atom": 112}, {"atoms": "Si3–O6", "group": "O(Si)", "length_ang": 1.623, "bond_order": 0.73, "charge": -1.0, "hydrogen_bonds_accepted": 1, "angle_from_the_leaving_atom": 107}]}, {"point": "saddle 1", "what": "Between the two ends of its descents, Si3–O10 forms.", "unstable_mode_per_cm": "80i", "that_mode_mostly_changes": ["Si3–O10"], "free_energy_at_25_C_kJ_per_mol": {"ωB97M-V": 58.3, "PBE0-D3(BJ)": 65.2, "r²SCAN-D4": 59.1, "LC-ωPBE-D3(BJ)": 62.3, "ωB97M-V in C-PCM": 60.8}, "energy_without_thermal_terms_by_ωB97M-V_kJ_per_mol": -4.6, "note": "By ωB97M-V, with the thermal terms, it lies under a neighbouring minimum, and so is no barrier from that side.", "centre": "Si3", "centre's_charge": 1.88, "centre's_neighbours": [{"atoms": "Si3–O8", "group": "O(Si), which leaves", "length_ang": 1.643, "bond_order": 0.7, "charge": -1.01, "hydrogen_bonds_accepted": 0}, {"atoms": "Si3–O2", "group": "O(Si)", "length_ang": 1.642, "bond_order": 0.71, "charge": -1.01, "hydrogen_bonds_accepted": 0, "angle_from_the_leaving_atom": 118}, {"atoms": "Si3–O4", "group": "O(Si)", "length_ang": 1.638, "bond_order": 0.71, "charge": -1.01, "hydrogen_bonds_accepted": 0, "angle_from_the_leaving_atom": 119}, {"atoms": "Si3–O6", "group": "O(Si)", "length_ang": 1.692, "bond_order": 0.61, "charge": -1.02, "hydrogen_bonds_accepted": 0, "angle_from_the_leaving_atom": 98}, {"atoms": "Si3–O10", "group": "OH₂", "length_ang": 2.188, "bond_order": 0.25, "charge": -0.72, "hydrogen_bonds_accepted": 0, "angle_from_the_leaving_atom": 80}]}, {"point": "intermediate 1", "what": "an adduct", "molecules": "Si₅H₁₄O₅ + 3 H₂O", "free_energy_at_25_C_kJ_per_mol": {"ωB97M-V": 60.8, "PBE0-D3(BJ)": 65.5, "r²SCAN-D4": 58.7, "LC-ωPBE-D3(BJ)": 63.2, "ωB97M-V in C-PCM": 66.2}, "energy_without_thermal_terms_by_ωB97M-V_kJ_per_mol": -10.0, "centre": "Si3", "centre's_charge": 1.87, "centre's_neighbours": [{"atoms": "Si3–O8", "group": "O(Si), which leaves", "length_ang": 1.725, "bond_order": 0.57, "charge": -1.02, "hydrogen_bonds_accepted": 0}, {"atoms": "Si3–O2", "group": "O(Si)", "length_ang": 1.656, "bond_order": 0.69, "charge": -1.01, "hydrogen_bonds_accepted": 0, "angle_from_the_leaving_atom": 95}, {"atoms": "Si3–O4", "group": "O(Si)", "length_ang": 1.652, "bond_order": 0.69, "charge": -1.01, "hydrogen_bonds_accepted": 0, "angle_from_the_leaving_atom": 94}, {"atoms": "Si3–O6", "group": "O(Si)", "length_ang": 1.674, "bond_order": 0.67, "charge": -1.0, "hydrogen_bonds_accepted": 1, "angle_from_the_leaving_atom": 93}, {"atoms": "Si3–O13", "group": "OH₂", "length_ang": 1.944, "bond_order": 0.38, "charge": -0.7, "hydrogen_bonds_accepted": 0, "angle_from_the_leaving_atom": 179}], "imaginary_modes_counted_as_real_per_cm": ["5i"]}, {"point": "saddle 2", "what": "Between the two ends of its descents, H27 moves from O10 to O13.", "unstable_mode_per_cm": "253i", "that_mode_mostly_changes": ["O13–H27", "O10–H27"], "free_energy_at_25_C_kJ_per_mol": {"ωB97M-V": 83.6, "PBE0-D3(BJ)": 80.7, "r²SCAN-D4": 73.1, "LC-ωPBE-D3(BJ)": 79.6, "ωB97M-V in C-PCM": 90.6}, "energy_without_thermal_terms_by_ωB97M-V_kJ_per_mol": 19.2, "note": "By ωB97M-V, with the thermal terms, it lies under a neighbouring minimum, and so is no barrier from that side.", "centre": "Si3", "centre's_charge": 1.87, "centre's_neighbours": [{"atoms": "Si3–O8", "group": "O(Si), which leaves", "length_ang": 1.755, "bond_order": 0.54, "charge": -1.0, "hydrogen_bonds_accepted": 1}, {"atoms": "Si3–O2", "group": "O(Si)", "length_ang": 1.668, "bond_order": 0.67, "charge": -1.01, "hydrogen_bonds_accepted": 0, "angle_from_the_leaving_atom": 91}, {"atoms": "Si3–O4", "group": "O(Si)", "length_ang": 1.667, "bond_order": 0.68, "charge": -1.0, "hydrogen_bonds_accepted": 0, "angle_from_the_leaving_atom": 92}, {"atoms": "Si3–O6", "group": "O(Si)", "length_ang": 1.742, "bond_order": 0.57, "charge": -1.03, "hydrogen_bonds_accepted": 0, "angle_from_the_leaving_atom": 172}, {"atoms": "Si3–O10", "group": "OH₂", "length_ang": 1.758, "bond_order": 0.54, "charge": -0.73, "hydrogen_bonds_accepted": 0, "angle_from_the_leaving_atom": 86}], "other_changing_bonds": [{"atoms": "O10–H27", "length_ang": 1.149, "bond_order": 0.47}, {"atoms": "O13–H27", "length_ang": 1.271, "bond_order": 0.36}]}, {"point": "intermediate 2", "what": "an adduct", "molecules": "Si₅H₁₃O₅⁻ + H₃O⁺ + 2 H₂O", "free_energy_at_25_C_kJ_per_mol": {"ωB97M-V": 89.0, "PBE0-D3(BJ)": 87.2, "r²SCAN-D4": 79.2, "LC-ωPBE-D3(BJ)": 86.8, "ωB97M-V in C-PCM": 97.5}, "energy_without_thermal_terms_by_ωB97M-V_kJ_per_mol": 12.9, "centre": "Si3", "centre's_charge": 1.85, "centre's_neighbours": [{"atoms": "Si3–O8", "group": "O(Si), which leaves", "length_ang": 1.814, "bond_order": 0.48, "charge": -0.97, "hydrogen_bonds_accepted": 1}, {"atoms": "Si3–O2", "group": "O(Si)", "length_ang": 1.751, "bond_order": 0.56, "charge": -1.03, "hydrogen_bonds_accepted": 0, "angle_from_the_leaving_atom": 179}, {"atoms": "Si3–O4", "group": "O(Si)", "length_ang": 1.693, "bond_order": 0.62, "charge": -1.0, "hydrogen_bonds_accepted": 1, "angle_from_the_leaving_atom": 89}, {"atoms": "Si3–O6", "group": "O(Si)", "length_ang": 1.671, "bond_order": 0.66, "charge": -1.0, "hydrogen_bonds_accepted": 0, "angle_from_the_leaving_atom": 88}, {"atoms": "Si3–O10", "group": "OH", "length_ang": 1.686, "bond_order": 0.69, "charge": -0.86, "hydrogen_bonds_accepted": 1, "angle_from_the_leaving_atom": 88}]}, {"point": "saddle 3", "what": "Between the two ends of its descents, Si3–O8 breaks and H31 moves from O12 to O8.", "unstable_mode_per_cm": "571i", "that_mode_mostly_changes": ["O8–H31", "O12–H31"], "free_energy_at_25_C_kJ_per_mol": {"ωB97M-V": 80.2, "PBE0-D3(BJ)": 78.3, "r²SCAN-D4": 70.5, "LC-ωPBE-D3(BJ)": 77.0, "ωB97M-V in C-PCM": 85.4}, "energy_without_thermal_terms_by_ωB97M-V_kJ_per_mol": 15.3, "note": "By ωB97M-V, with the thermal terms, it lies under a neighbouring minimum, and so is no barrier from that side.", "centre": "Si3", "centre's_charge": 1.85, "centre's_neighbours": [{"atoms": "Si3–O8", "group": "O(Si), which leaves", "length_ang": 1.875, "bond_order": 0.42, "charge": -0.91, "hydrogen_bonds_accepted": 1}, {"atoms": "Si3–O2", "group": "O(Si)", "length_ang": 1.68, "bond_order": 0.64, "charge": -1.0, "hydrogen_bonds_accepted": 1, "angle_from_the_leaving_atom": 88}, {"atoms": "Si3–O4", "group": "O(Si)", "length_ang": 1.732, "bond_order": 0.58, "charge": -1.03, "hydrogen_bonds_accepted": 0, "angle_from_the_leaving_atom": 178}, {"atoms": "Si3–O6", "group": "O(Si)", "length_ang": 1.664, "bond_order": 0.66, "charge": -1.0, "hydrogen_bonds_accepted": 0, "angle_from_the_leaving_atom": 86}, {"atoms": "Si3–O10", "group": "OH", "length_ang": 1.677, "bond_order": 0.7, "charge": -0.86, "hydrogen_bonds_accepted": 1, "angle_from_the_leaving_atom": 86}], "other_changing_bonds": [{"atoms": "O8–H31", "length_ang": 1.221, "bond_order": 0.4}, {"atoms": "O12–H31", "length_ang": 1.198, "bond_order": 0.43}]}, {"point": "the products' complex", "molecules": "Si₄H₁₀O₄ + SiH₄O + 3 H₂O", "free_energy_at_25_C_kJ_per_mol": {"ωB97M-V": 31.5, "PBE0-D3(BJ)": 27.0, "r²SCAN-D4": 26.3, "LC-ωPBE-D3(BJ)": 29.9, "ωB97M-V in C-PCM": 36.4}, "energy_without_thermal_terms_by_ωB97M-V_kJ_per_mol": -26.5, "centre": "Si3", "centre's_charge": 1.94, "centre's_neighbours": [{"atoms": "Si3–O8", "group": "OH(Si), which leaves", "length_ang": 3.79, "bond_order": 0, "charge": -0.9, "hydrogen_bonds_accepted": 1}, {"atoms": "Si3–O2", "group": "O(Si)", "length_ang": 1.623, "bond_order": 0.73, "charge": -1.01, "hydrogen_bonds_accepted": 0}, {"atoms": "Si3–O4", "group": "O(Si)", "length_ang": 1.621, "bond_order": 0.73, "charge": -1.01, "hydrogen_bonds_accepted": 0}, {"atoms": "Si3–O6", "group": "O(Si)", "length_ang": 1.615, "bond_order": 0.73, "charge": -1.01, "hydrogen_bonds_accepted": 0}, {"atoms": "Si3–O12", "group": "OH", "length_ang": 1.631, "bond_order": 0.76, "charge": -0.91, "hydrogen_bonds_accepted": 1}], "imaginary_modes_counted_as_real_per_cm": ["29i"]}], "barrier": {"at_25_C_kJ_per_mol": {"ωB97M-V": 89.0, "PBE0-D3(BJ)": 87.2, "r²SCAN-D4": 79.2, "LC-ωPBE-D3(BJ)": 86.8, "ωB97M-V in C-PCM": 97.5}, "range_over_the_methods_kJ_per_mol": 18.3, "that_range_as_percent_of_ωB97M-V's_barrier": 21, "by_ωB97M-V_it_runs": "from the separate reactants to intermediate 2", "its_parts_by_ωB97M-V_kJ_per_mol": {"energy_in_a_vacuum": 26.9, "the_continuum": -14.0, "zero_point_energy": 14.7, "thermal_enthalpy": -7.3, "minus_T_times_entropy": 68.6}, "the_same_rise_by_the_structures'_B3LYP-D4_kJ_per_mol": 95.9}, "rates": [{"celsius": 25, "barrier_by_ωB97M-V_kJ_per_mol": 89.0, "log10_of_the_rate_per_second_in_pure_water": {"ωB97M-V": -2.8, "PBE0-D3(BJ)": -2.5, "r²SCAN-D4": -1.1, "LC-ωPBE-D3(BJ)": -2.4, "ωB97M-V in C-PCM": -4.3}}, {"celsius": 80, "barrier_by_ωB97M-V_kJ_per_mol": 100.9, "log10_of_the_rate_per_second_in_pure_water": {"ωB97M-V": -2.1, "PBE0-D3(BJ)": -1.8, "r²SCAN-D4": -0.6, "LC-ωPBE-D3(BJ)": -1.7, "ωB97M-V in C-PCM": -3.3}}, {"celsius": 160, "barrier_by_ωB97M-V_kJ_per_mol": 118.1, "log10_of_the_rate_per_second_in_pure_water": {"ωB97M-V": -1.3, "PBE0-D3(BJ)": -1.1, "r²SCAN-D4": -0.1, "LC-ωPBE-D3(BJ)": -1.0, "ωB97M-V in C-PCM": -2.3}}], "net_reaction": {"about": "That bond's reaction with the neutral reagent, between separate molecules in the continuum with no explicit water, each at 1 mol/L but for water, which is pure. Against eight measured equilibria, ωB97M-V's net reactions are 28 kJ/mol (109%) too favourable for the four in which HF replaces a borate's OH, and 6 (47%) off on average for the rest.", "smiles": "O + [SiH3]O[Si](O[SiH3])(O[SiH3])O[SiH3] >> O[SiH3] + O[Si](O[SiH3])(O[SiH3])O[SiH3]", "free_energy_at_25_C_kJ_per_mol": {"ωB97M-V": 7.6, "PBE0-D3(BJ)": 8.5, "r²SCAN-D4": 7.2, "LC-ωPBE-D3(BJ)": 10.4, "CCSD(T)": 9.8, "ωB97M-V in C-PCM": 8.5}, "energy_without_thermal_terms_by_ωB97M-V_kJ_per_mol": 19.2}, "other_saddles_or_held_points": {"about": "These are the structures' own B3LYP-D4 energies, with no thermal terms, above the reactants' complex. None is on the paths above.", "list": [{"between": ["intermediate 2", "an adduct"], "is_a_saddle": true, "energy_kJ_per_mol": 53.0, "changing_bonds_ang": ["O–H 1.22", "O–H 1.20"]}, {"between": ["the reactants' complex", "intermediate 2"], "is_a_saddle": true, "energy_kJ_per_mol": 65.5, "changing_bonds_ang": ["O–H 1.50", "O–H 1.20", "O–H 1.04", "O–H 1.22"]}, {"between": ["the products' complex", "intermediate 1"], "is_a_saddle": true, "energy_kJ_per_mol": 65.8, "changing_bonds_ang": ["O–H 1.58", "O–H 1.56", "O–H 1.02", "O–H 1.22", "O–H 1.02", "O–H 1.20"]}]}, "starts_in_the_search": 10014, "series": ["Si–OSiH₃, with OH or OSiH₃ on the centre, in which what changes is the number of OSiH₃ groups on the centre", "Si–OSiH₃, with F or OSiH₃ on the centre, in which what changes is the number of OSiH₃ groups on the centre", "Si–OSiH₃, with OSiH₃ or CH₃ on the centre, in which what changes is the number of CH₃ groups on the centre", "Si–OSiH₃, with OSiH₃ or H on the centre, in which what changes is the number of H groups on the centre", "Si(OSiH₃)₃–OSiH₃ with each etchant"], "structures_ang": {"the separate cluster": ["Si -1.192 -1.717 2.276", "O -0.596 -0.362 1.550", "Si -0.119 0.371 0.189", "O 1.457 0.733 0.298", "Si 2.892 0.341 1.013", "O -0.957 1.737 -0.004", "Si -1.911 2.668 -0.976", "O -0.377 -0.610 -1.075", "Si 0.247 -1.410 -2.373", "H -0.313 -2.060 3.416", "H -2.563 -1.438 2.763", "H -1.220 -2.835 1.303", "H 3.979 0.722 0.084", "H 2.938 -1.116 1.281", "H 3.029 1.087 2.286", "H -2.137 1.975 -2.267", "H -3.203 2.896 -0.291", "H -1.230 3.962 -1.209", "H -0.202 -0.740 -3.615", "H 1.728 -1.398 -2.302", "H -0.251 -2.804 -2.345"], "the reactants' complex": ["Si 2.577 1.389 1.552", "O 1.253 0.792 0.738", "Si 0.207 -0.451 0.883", "O 0.645 -1.301 2.187", "Si 0.286 -2.440 3.326", "O 0.272 -1.371 -0.452", "Si 1.303 -2.407 -1.242", "O -1.300 0.102 1.008", "Si -2.340 1.134 1.773", "O -2.258 2.038 -1.565", "O 0.484 2.256 -1.657", "O -1.866 -0.583 -2.374", "O 0.491 0.252 -3.574", "H 3.646 0.365 1.575", "H 3.022 2.589 0.812", "H 2.187 1.746 2.935", "H 1.297 -2.332 4.401", "H -1.069 -2.186 3.869", "H 0.337 -3.786 2.710", "H 0.587 -2.916 -2.429", "H 1.656 -3.523 -0.333", "H 2.529 -1.678 -1.639", "H -1.862 2.527 1.630", "H -2.395 0.774 3.210", "H -3.675 0.971 1.162", "H -1.283 2.214 -1.564", "H -2.612 2.597 -2.272", "H 0.816 1.827 -0.847", "H -0.388 -0.095 -3.285", "H -2.112 0.325 -2.072", "H -1.380 -0.962 -1.621", "H 0.359 0.559 -4.483", "H 0.588 1.574 -2.363"], "saddle 1": ["Si -0.539 1.549 2.213", "O -0.448 0.565 0.893", "Si 0.766 0.171 -0.141", "O 0.828 0.950 -1.580", "Si 0.475 0.783 -3.178", "O 2.015 1.011 0.632", "Si 3.084 2.171 0.191", "O 1.398 -1.342 -0.034", "Si 2.766 -1.949 0.660", "O -0.831 -0.959 -1.121", "O -3.183 0.450 -0.791", "O -1.526 -2.983 0.558", "O -3.456 -1.244 1.424", "H -1.961 1.580 2.626", "H -0.097 2.926 1.883", "H 0.284 1.021 3.327", "H 0.925 -0.534 -3.688", "H 1.206 1.857 -3.890", "H -0.978 0.945 -3.423", "H 3.975 2.428 1.348", "H 3.912 1.737 -0.964", "H 2.394 3.435 -0.172", "H 2.769 -1.710 2.123", "H 3.981 -1.347 0.059", "H 2.764 -3.408 0.401", "H -1.016 -1.759 -0.564", "H -1.671 -0.445 -1.090", "H -3.046 1.387 -0.579", "H -3.871 0.441 -1.475", "H -2.243 -2.432 0.962", "H -0.861 -3.084 1.256", "H -4.360 -1.591 1.468", "H -3.456 -0.619 0.665"], "intermediate 1": ["Si -0.107 3.323 -0.224", "O 0.224 1.841 0.422", "Si -0.420 0.344 0.127", "O -1.487 -0.371 1.166", "Si -1.732 -0.734 2.748", "O 0.290 -0.597 -1.061", "Si -0.276 -0.841 -2.608", "O -1.653 0.923 -0.931", "Si -3.286 0.958 -0.834", "O 3.445 0.515 0.738", "O 2.873 -1.682 -0.820", "O 1.605 -2.851 1.351", "O 0.972 -0.266 1.340", "H 0.836 4.274 0.410", "H 0.110 3.334 -1.690", "H -1.494 3.753 0.075", "H -0.966 -1.943 3.139", "H -3.179 -0.999 2.925", "H -1.329 0.400 3.615", "H -0.245 0.400 -3.413", "H -1.633 -1.431 -2.613", "H 0.669 -1.816 -3.205", "H -3.790 1.708 -2.011", "H -3.875 -0.406 -0.861", "H -3.752 1.646 0.398", "H 3.489 -0.210 0.074", "H 3.490 1.335 0.222", "H 1.982 -1.301 -0.993", "H 3.203 -1.991 -1.676", "H 2.151 -2.740 0.542", "H 0.889 -3.453 1.095", "H 1.122 -1.255 1.385", "H 1.874 0.134 1.169"], "saddle 2": ["Si 2.810 0.402 2.067", "O 1.313 0.092 1.456", "Si 0.757 -0.248 -0.080", "O 0.565 -1.832 -0.565", "Si -0.467 -3.071 -0.249", "O 2.352 -0.187 -0.777", "Si 3.271 -1.340 -1.482", "O -0.909 -0.145 0.464", "Si -1.506 0.231 1.947", "O 0.364 1.100 -1.139", "O -2.899 -0.206 -1.402", "O -3.538 2.368 -0.895", "O -1.021 3.014 -0.620", "H 2.635 0.602 3.526", "H 3.742 -0.732 1.852", "H 3.393 1.635 1.484", "H -0.787 -3.155 1.197", "H -1.726 -2.940 -1.020", "H 0.217 -4.320 -0.663", "H 3.497 -2.515 -0.601", "H 4.594 -0.731 -1.778", "H 2.693 -1.821 -2.765", "H -2.987 0.190 1.829", "H -1.117 1.595 2.385", "H -1.100 -0.744 2.989", "H 1.118 1.405 -1.671", "H -0.324 1.981 -0.874", "H -2.501 -0.288 -2.282", "H -2.136 -0.241 -0.772", "H -4.040 2.383 -0.065", "H -3.408 1.405 -1.106", "H -0.846 3.309 0.288", "H -2.010 2.804 -0.673"], "intermediate 2": ["Si -2.398 -1.984 1.236", "O -2.026 -0.913 0.063", "Si -0.614 0.097 -0.172", "O 0.138 -0.566 1.193", "Si 0.850 0.148 2.501", "O -1.500 1.503 0.002", "Si -3.091 1.808 0.287", "O 0.852 1.128 -0.446", "Si 0.886 2.763 -0.661", "O -0.341 -0.585 -1.689", "O 1.847 -0.632 -3.272", "O 2.886 -0.259 -0.961", "O 2.182 -2.371 0.398", "H -2.378 -1.381 2.595", "H -3.778 -2.474 0.979", "H -1.489 -3.162 1.239", "H 0.183 1.435 2.813", "H 0.705 -0.780 3.646", "H 2.293 0.391 2.258", "H -3.545 1.223 1.573", "H -3.955 1.311 -0.811", "H -3.227 3.284 0.366", "H 0.518 3.510 0.565", "H 2.297 3.097 -0.993", "H 0.032 3.209 -1.788", "H 0.972 -0.636 -2.803", "H -0.994 -1.272 -1.893", "H 1.937 -1.512 -3.670", "H 2.653 -0.470 -1.935", "H 2.726 -1.125 -0.451", "H 2.088 0.367 -0.686", "H 1.313 -2.011 0.672", "H 1.979 -3.141 -0.156"], "saddle 3": ["Si 0.924 -0.149 2.454", "O 0.327 -0.774 1.047", "Si -0.635 -0.138 -0.175", "O -1.792 -1.423 -0.072", "Si -1.912 -2.731 0.899", "O -1.742 1.041 0.216", "Si -3.337 1.020 0.630", "O 0.592 1.271 -0.326", "Si 0.206 2.892 -0.283", "O -0.256 -0.496 -1.769", "O 2.653 -1.967 -0.206", "O 2.792 0.569 -1.042", "O 1.754 0.252 -3.455", "H 0.003 0.883 2.985", "H 1.043 -1.264 3.422", "H 2.263 0.451 2.238", "H -3.189 -3.419 0.579", "H -0.799 -3.692 0.682", "H -1.933 -2.364 2.340", "H -3.706 2.421 0.943", "H -3.575 0.180 1.828", "H -4.182 0.537 -0.488", "H 1.480 3.592 -0.589", "H -0.790 3.254 -1.315", "H -0.253 3.317 1.057", "H 3.273 -2.303 0.460", "H -0.731 -1.278 -2.089", "H 1.808 -1.842 0.269", "H 2.613 0.486 -2.024", "H 2.892 -0.371 -0.715", "H 1.722 0.938 -0.648", "H 1.551 1.083 -3.911", "H 0.939 0.027 -2.941"], "the products' complex": ["Si -0.269 -3.128 -2.926", "O -0.241 -1.633 -2.233", "Si -0.118 -0.743 -0.881", "O -1.584 -0.497 -0.235", "Si -3.019 -1.095 0.305", "O 0.533 0.685 -1.266", "Si 0.592 2.063 -2.159", "O 0.044 1.465 2.195", "Si -1.288 2.331 1.743", "O 2.487 2.052 1.384", "O 0.236 -1.186 2.707", "O 0.853 -1.525 0.170", "O 3.356 -0.292 0.288", "H -0.872 -2.992 -4.271", "H -1.078 -4.055 -2.100", "H 1.114 -3.647 -3.045", "H -2.887 -1.484 1.729", "H -4.046 -0.039 0.163", "H -3.399 -2.281 -0.502", "H -0.777 2.494 -2.529", "H 1.382 1.814 -3.389", "H 1.250 3.111 -1.346", "H -1.358 3.616 2.486", "H -1.283 2.635 0.293", "H -2.469 1.509 2.089", "H 0.958 1.727 1.870", "H 2.485 2.710 0.672", "H -0.636 -1.549 2.925", "H 0.100 -0.208 2.628", "H 0.618 -1.469 1.146", "H 2.527 -0.820 0.243", "H 2.845 1.223 0.972", "H 3.944 -0.792 0.875"]}, "run_times": ["search by a learned potential (OrbMol-v2) plus a model of solvation (33 atoms): 1,125 s on 32 vCPUs (AMD EPYC).", "convergence of saddles, with the descents to their ends, by B3LYP-D4 in C-PCM water, in PySCF, 5 runs (33 atoms): 657 to 1,485 s each on 16 vCPUs (AMD EPYC, Intel Xeon).", "relaxation of the lowest candidates by B3LYP-D4 in C-PCM water, in PySCF, 4 runs (33 atoms): 580 to 863 s each on 16 vCPUs (AMD EPYC, Intel Xeon).", "vibrations by B3LYP-D4 in C-PCM water, in PySCF, 7 runs (33 atoms): 862 to 1,264 s each on 32 vCPUs (AMD EPYC).", "search by a learned potential (OrbMol-v2) plus a model of solvation, 3 runs (12 to 21 atoms): 213 to 287 s each on 16 vCPUs (AMD EPYC).", "relaxation of the lowest candidates by B3LYP-D4 in C-PCM water, in PySCF, 2 runs (18 to 21 atoms): 395 to 409 s each on 8 vCPUs (AMD EPYC).", "vibrations by B3LYP-D4 in C-PCM water, in PySCF, 2 runs (18 to 21 atoms): 315 to 614 s each on 16 vCPUs (AMD EPYC).", "relaxation of the lowest candidates by B3LYP-D4 in C-PCM water, in PySCF, 3 runs (3 to 12 atoms): 17 to 133 s each on 4 vCPUs (AMD EPYC).", "vibrations by B3LYP-D4 in C-PCM water, in PySCF, 3 runs (3 to 12 atoms): 7 to 235 s each on 4 vCPUs (AMD EPYC, Intel Xeon).", "search by a learned potential (OrbMol-v2) plus a model of solvation, 2 runs (3 to 6 atoms): 10 to 18 s each on 4 vCPUs (AMD EPYC).", "def2-TZVPD single points in PySCF, in four functionals in SMD water, and in ωB97M-V also in C-PCM and a vacuum, 7 runs (33 atoms): 814 to 1,126 s each on 8 vCPUs (AMD EPYC, Intel Xeon).", "def2-TZVPD single points in PySCF, in four functionals in SMD water, and in ωB97M-V also in C-PCM and a vacuum, 5 runs (3 to 21 atoms): 18 to 406 s each on 4 vCPUs (AMD EPYC)."]}